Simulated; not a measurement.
{"formula": "Zr2AuP", "space_group": "R-3m", "property": "orbital make-up of the electronic states", "method": {"name": "r²SCAN, with Löwdin's projections of the states", "program": "our DFT code", "known_error": "In our tests on 61 crystals, our DFT code and VASP agreed within 0.05 eV on a centre and 1 point on a share nine times in ten, but another choice of orbitals often changes a share by 10 to 60% of itself, and typically moves a centre by 0.1 eV, or by 0.3 for an early metal's d and 0.7 for a metal's p."}, "notes": ["Our DFT code projects the states on free atoms' orbitals, made orthogonal by Löwdin's method, and our own script averages over energy, so counts and shares are approximate.", "A shell's centre is the mean energy of the middle 80% of its filled states, over all its element's atoms, and its marks are the means around their 10% and 90% points. Its count includes its share of the bonds, so a formally empty shell has one too.", "Energies are from the Fermi level, and states are counted down to −12 eV, or −17 for Zr 4d and P 3p. A shell may have gaps between its marks, so its centre is a mean and needn't be a level. Weight in a distant band can pull a mark far out, and the centre too.", "Densities of states are of both spins, and are converged to about 5%, except beside narrow peaks and in dips. Those at the Fermi level are averaged over about 0.1 eV, so beside a steep edge they take in its tail.", "The rest of the states lies in shells that aren't named, such as most elements' outer s, or in no orbital, as between the atoms. Most metals' empty p shells aren't projected on, so their neighbours' counts and shares take in part of that weight.", "These states are calculated without spin–orbit coupling, which would split Au 5d."], "structure": {"cell": {"a": 3.653, "c": 20.812}, "sites": [["Zr", "6c", 0, 0, 0.2379], ["Au", "3a", 0, 0, 0], ["P", "3b", 0, 0, 0.5]], "relaxed_in": "r²SCAN", "starting_structure": "a calculated one from the Alexandria database"}, "values": {"filled_shells": {"Zr 4d": {"electrons_per_atom": 3.1, "centre_eV": -2.71, "lower_mark_eV": -6.6, "upper_mark_eV": -0.5}, "Au 5d": {"electrons_per_atom": 9.6, "centre_eV": -4.95, "lower_mark_eV": -5.5, "upper_mark_eV": -3.8}, "P 3p": {"electrons_per_atom": 3.7, "centre_eV": -4.06, "lower_mark_eV": -5.7, "upper_mark_eV": -3.0}}, "states_at_the_fermi_level_per_eV_per_atom": 0.4, "mean_states_per_eV_per_atom_in_ranges_from_the_fermi_level": {"−1.5 to 0 eV": 0.61, "−0.3 to 0 eV": 0.37, "0 to 0.3 eV": 0.4, "0 to 1.5 eV": 0.62}, "shares_at_the_fermi_level_percent": {"Zr 4d": 80, "Au 5d": 6, "P 3p": 3, "the rest": 12}, "states_at_the_fermi_level_per_eV_per_atom_of_its_element": {"Zr 4d": 0.63, "Au 5d": 0.095, "P 3p": 0.041}}, "ground_state": {"method": "r²SCAN", "program": "our DFT code", "energy_above_hull_meV_per_atom": 83, "magnetic_order": "none"}, "notes_on_the_results": {"notes": ["Within 1.5 eV of the Fermi level the density of states, per eV and atom and averaged over about 0.1 eV, is highest (1.12) at +0.70 eV. It stays above half of that from +0.33 to +0.88 eV. Within 1.5 eV of the Fermi level it is lowest (0.29) at the lower end of that range."]}, "run_times": {"this_property": ["Our DFT code, r²SCAN single point with density of states (4 atoms, 11×11×11 k-mesh, 21×21×21 k-mesh for the density of states): 28 s on 16 vCPUs (Intel Xeon)."]}}